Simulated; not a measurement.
{"formula": "MoTeSe", "space_group": "R3m", "property": "electronic permittivity and Born charges", "method": {"name": "HSE06 perturbation theory, with the ions held, on the structure from r²SCAN+rVV10", "program": "dft", "known_error": "In our tests of HSE06 on 19 crystals without moments, the electronic permittivity was typically 2% from the measured one, and at worst 35% too low."}, "notes": ["The indices and the reflectance, at normal incidence, hold well below the gap and above the vibrations, and the polarisability is by Clausius and Mossotti's relation. A single permittivity is a mean over directions, and the single index and the reflectance follow from the mean electronic permittivity. The principal indices are listed lowest first, and the birefringence is their spread.", "Tensors have x along a and y in the plane of a and b, and a Born tensor is that of the atom at its site's listed position, with a row for each direction of the field.", "The structure's stability wasn't tested in HSE06.", "The values leave out spin–orbit coupling.", "The remaining notes are on the crystal's structure and ground state.", "Without spin–orbit coupling, a narrow gap in r²SCAN+rVV10 of a compound of Sb, Te, Hg or Tl can be too wide as well as too narrow."], "caution": "Some of these results are doubtful; see the notes after them.", "values": {"electronic_permittivity": 14.1, "refractive_index": 3.75, "principal_refractive_indices": [2.734, 4.168, 4.168], "birefringence": 1.434, "reflectance_below_the_gap": 0.335, "electronic_polarisability_Å3_per_formula_unit": 13.4, "electronic_permittivity_tensor": [[17.4, 0, 0], [0, 17.4, 0], [0, 0, 7.47]], "born_charges_e": [{"site": "Mo", "mean": -2.08, "tensor": [[-2.58, 0, 0], [0, -2.58, 0], [0, 0, -1.08]]}, {"site": "Te", "mean": 1.45, "tensor": [[1.75, 0, 0], [0, 1.75, 0], [0, 0, 0.87]]}, {"site": "Se", "mean": 0.62, "tensor": [[0.83, 0, 0], [0, 0.83, 0], [0, 0, 0.21]]}]}, "structure": {"cell": {"a": 3.426, "c": 20.419}, "sites": [["Mo", "3a", 0, 0, 0], ["Te", "3a", 0, 0, 0.2426], ["Se", "3a", 0, 0, 0.4117]], "relaxed_in": "r²SCAN+rVV10", "starting_structure": "a calculated one from the Open Quantum Materials Database"}, "ground_state": {"method": "r²SCAN+rVV10", "program": "dft", "energy_above_hull_meV_per_atom": 27, "magnetic_order": "none"}, "notes_on_the_results": {"notes": ["Where the gap without exact exchange is narrow or closed, as it is here, HSE06's electronic permittivity can be far off."]}, "run_times": {"this_property": ["HSE06 single point (3 atoms, 196 k-points): 16 s on 16 vCPUs (Intel Xeon).", "HSE06 DFPT permittivity and Born charges with their ground state (3 atoms, 196 k-points, further k-points of its own for the field's response): 73 s on 16 vCPUs (Intel Xeon).", "Together these used 24 vCPU-minutes."]}}